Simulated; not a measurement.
{"formula": "VCrAlC", "space_group": "P-3m1", "property": "magnetic moments under pressure", "method": {"name": "r²SCAN, from cells of slightly less and more volume with the shape and atoms relaxed, at 0 K", "program": "dft", "known_error": "In our tests of r²SCAN on three strongly magnetic metals, the net moment's fall with pressure was within 12% of the measured one in two of them, but three times too small in YFe₂, and in 29 crystals whose d ln m/d ln V was 1 or more, another meta-GGA found no magnetic order in half, and typically differed by a factor of two in the rest."}, "notes": ["The remaining notes are on the crystal's structure and ground state.", "r²SCAN puts the magnetic metals Cr, Fe and Co too low in energy beside many of their compounds, so one that has been made can seem unstable, most of all where that element is among its competing phases.", "r²SCAN can give a metal moments that are too large, or that the real one lacks, and can choose the wrong order."], "caution": "The crystal's structure or ground state is in some doubt; see the notes after the results.", "values": {"log_moment_slope_with_log_volume": 3.68, "hydrostatic_bulk_modulus_GPa": 162}, "measured": ["Measured on CrVAlC (MAX 211, P63/mmc): bulk modulus 219 GPa (anvil cell compression)."], "structure": {"cell": {"a": 2.867, "c": 13.026}, "sites": [["V", "2d", "1/3", "2/3", 0.0871], ["Cr", "2d", "1/3", "2/3", 0.4162], ["Al", "2d", "1/3", "2/3", 0.7464], ["C", "1a", 0, 0, 0], ["C", "1b", 0, 0, 0.5]], "relaxed_in": "r²SCAN", "starting_structure": "a calculated one from the Materials Project"}, "ground_state": {"method": "r²SCAN", "program": "dft", "energy_above_hull_meV_per_atom": 75, "magnetic_order": "antiferromagnetic"}, "notes_on_the_results": {"notes": ["With 2% less and more volume (steps of 0.02 in ln V), and the shape and atoms relaxed, in the same magnetic order, the pressure changes by +3.39 and −3.08 GPa, which is a bulk modulus of 162 GPa. Each 1% of volume changes a by 0.33% and c by 0.35%.", "The integral of the spin density's size, which is 0.57 μB per atom, changes by −7.29% when squeezed and by +7.44% when stretched, so d ln m/d ln V is 3.68.", "The remaining notes are on the crystal's structure and ground state.", "In its magnetic order, a distortion strains the crystal by up to 0.4% and shifts atoms by up to 0.03 Å, which is averaged out in the structure that is given."]}, "run_times": {"this_property": ["r²SCAN relaxation in a fixed cell, 7 runs (16 atoms, 480 k-points, spin-polarised): from 33 s (2 steps) to 98 s (5 steps) on 16 vCPUs, summing to 7.5 min."]}}